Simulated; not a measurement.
{"subject": "2H-WSe₂ with P on 1% of the Se sites (3.2×10²⁰ cm⁻³)", "series": ["Dopants on 1% of the Se sites of 2H-WSe₂ (3.2×10²⁰ cm⁻³)", "P on Se in 2H-WSe₂"], "host": {"name": "2H-WSe₂", "space_group": "P6_3/mmc", "conventional_vectors_ang": {"a": [3.3, 0.0, 0.0], "b": [-1.65, 2.858, 0.0], "c": [0.0, 0.0, 13.151]}, "about": "Its lattice was relaxed beforehand in our DFT code, with r²SCAN+rVV10. It's the bulk layered crystal, and not a monolayer. Where the cell has several layers, only one holds a dopant.", "conduction_edge_at": "0.54 of the way from Γ to K", "valence_edge_at": "Γ"}, "cell": {"about": "One neutral dopant in a periodic cell with the undoped lattice, so the dopants form an ordered array, all of them substitutional, with no pairs, clusters or compensating defects. It doesn't show whether so much can be dissolved, or how much of it would be active in a real sample. In particular, one neutral dopant can't form a negative DX centre by taking another's electron.", "formula": "W50Se99P", "nearest_dopants_apart_ang": 13.2, "vectors_ang": [[0.0, 0.0, 13.151], [16.5, 0.0, 0.0], [8.25, 14.29, 0.0]]}, "structure": {"method": "r²SCAN+rVV10 in VASP 6.6.1 (our patched build), on a k-mesh of 3×3×3, through Γ, with our own optimiser. PBEsol first relaxed 6 starts with no symmetry in a cell of 72 atoms: the dopant on its site, with its neighbours moved out or in, with a bond broken in either of two ways, and shaken. r²SCAN+rVV10 then relaxed the lowest few there, each with the symmetry that it nearly had, and the best once more with no symmetry and a bond stretched. The lowest, and up to three others that might be lower at this concentration, were then relaxed in this cell. A form with less symmetry is taken only if it's lower by about 0.03 eV. In r²SCAN+rVV10, a dopant whose valence differs from the replaced atom's began with a moment, and unless one is given lost it, or was lower without it. A hybrid's own relaxation, which wasn't run, might trap a carrier that this leaves free.", "site": "Se site, beside 3 W", "point_group": "3m", "keeps_the_site's_symmetry": true, "dopant's_move_ang": 0.12, "bonds_ang": ["W 2.424", "W 2.424", "W 2.424"], "the_replaced_atom's_bonds_ang": ["W 2.533", "W 2.533", "W 2.533"], "atoms_near_the_dopant_ang": ["P 0.000 0.000 0.000", "W -1.619 -0.935 1.544", "W 0.000 1.869 1.544", "W 1.619 -0.935 1.544", "Se 0.000 0.000 3.254", "Se 1.641 2.843 -0.122", "Se -1.641 -2.843 -0.122", "Se 3.282 0.000 -0.122", "Se 1.641 -2.843 -0.122", "Se -3.282 0.000 -0.122", "Se -1.641 2.843 -0.122", "Se -1.646 -0.950 -3.348", "Se 0.000 1.900 -3.348", "Se 1.646 -0.950 -3.348", "W 3.307 1.909 1.540", "W 0.000 -3.819 1.540", "W -3.307 1.909 1.540"]}, "lattice_strain": {"no_result": "It's left out, as this cell's k-mesh is too coarse. "}, "bands": {"method": "Each method is a self-consistent run in VASP 6.6.1 (our patched build) on the structure above, with a Gaussian smearing of 0.08 eV and no spin–orbit coupling. Our own script unfolds its orbitals by projecting them on the host's Bloch states. A doped cell's band edge is where most of the weight of the host's edge state has gone, so the dopant's own states may lie in the gap beyond it. Where the dopant splits degenerate states, an edge or valley is the mean of those that fold onto one k-point of the cell. Changes are from the same cell with no dopant, and an edge's own shift is against the mean potential at the cores of the host's atoms beyond the dopant's neighbours. A share on an atom is that of the weight within all the atoms' spheres. Carriers count as free where over half of their orbital (or 35%, if that gives a whole number of them) lies on the host's few states nearest the edge, or nearly all on its nearest dozen, and the edge itself holds some. Two filled orbitals that share one such state evenly count as one. The plane waves reach 330 eV, with the PAW files P_GW, Se_GW and W_sv. The undoped host's Fermi surface for that many carriers comes from fine k-meshes of its primitive cell, in the same method, at 0 K, and gives the rigid bands' values. The unfolded band's shift and slope at 4 pairs of k-points then give the values with the dopant, and those with the same carriers in a uniform background in its place. Those points lie away from the array's Bragg planes, on HSE06's surface for the nearest of 0.5, 1, 2 or 3 carriers in the cell. An ordered array also slows an orbital just by mixing in the host's states that it folds nearby, as a random alloy wouldn't. So the slope is divided by that which the same mixture of up to 14 of the nearest would have in the rigid bands. The Fermi level and the edges keep the array's repulsion between those states, except among nearly level ones, whose mean is taken. The optical mass is ne²/ε₀ωp², with ωp unscreened, so a measured plasma edge lies lower by about √ε∞. It has no enhancement by phonons. None of these functionals has the carriers' dynamical screening, which narrows a real doped crystal's gap, and only the hybrid has part of their exchange.", "known_error": "The masses missed our check against measured plasma energies: for 10 pairs of host and dopant, HSE06's median error was 32%, and the meta-GGAs' 19 to 34%. In HSE06, Mo in In₂O₃ got no mass, and counts as a miss. P in Ge was within 1%, Sn in In₂O₃ about 10% too light, C in GaAs 45% too heavy, and Nb in SrTiO₃ 65% too light. Two labs' masses for Al in ZnO themselves differ by a factor of 1.8. The rise of the absorption edge, or of the Fermi level over the valence edge, missed our check: for 10 donors in oxides and GaN, HSE06's was always above the measured one, by a median of 0.24 eV, or 82%, and the meta-GGAs' by 0.23 to 0.29 eV. It had the right order in 39 of the 41 pairs of one lab's samples that differ by over 0.05 eV. The gap's narrowing by carriers missed our check: for Si in β-Ga₂O₃ and Zn in GaAs, HSE06 gave only about 12% of that inferred from measurements, and the meta-GGAs about 5%. In our tests on F in ZnO and Al in Si, a cutoff of 620 eV with finer grids moved the meta-GGAs' change of gap, Fermi level and mass by at most 1%. For Al in 54 atoms of Si, a finer k-mesh moved HSE06's by 3%, 1% and under 1%. The array's shape matters. For 147 dopants in two shapes of cell, scaled to one concentration, r²SCAN's change of gap differed by a median of 0.012 eV (28% of it), and for one in ten by over 0.04 eV, or more than its own size. Between two shapes of cell, for 120 donors and acceptors in r²SCAN, the dopant's effect on the Fermi level differed by a median of 0.006 eV (2% of its depth), and for one in ten by over 0.04 eV (9%). Its effect on the mass differed by under 4% of the mass for nine in ten. ", "r²SCAN, a meta-GGA": {"k_mesh": "3×3×3, through Γ", "spin": "It was started with a moment, and lost it.", "outcome": "Each dopant gives 1 free hole to the host's valence band, or 3.2×10²⁰ cm⁻³.", "undoped_gap_eV": 1.136, "gap_change_eV": -0.048, "conduction_edge": {"shift_eV": 0.016, "weight_kept_percent": 99, "on_the_dopant_percent": 0.1}, "valence_edge": {"shift_eV": 0.064, "weight_kept_percent": 92, "on_the_dopant_percent": 3.3}, "next_valleys": [{"band": "conduction", "at": "0.25 of the way from K to H", "from_the_edge_when_undoped_eV": 0.255, "change_eV": -0.005}, {"band": "valence", "at": "K", "from_the_edge_when_undoped_eV": 0.225, "change_eV": 0.026}], "free_holes": {"with_the_dopant": {"fermi_level_below_the_valence_edge_eV": 0.158, "fermi_level_below_the_conduction_edge_eV": 1.247, "optical_mass_in_electron_masses": 0.955, "unscreened_plasma_energy_eV": 0.682}, "undoped_in_a_uniform_background": {"gap_change_eV": 0.005, "fermi_level_below_the_valence_edge_eV": 0.199, "optical_mass_in_electron_masses": 0.854, "unscreened_plasma_energy_eV": 0.721}, "undoped_with_rigid_bands": {"fermi_level_below_the_valence_edge_eV": 0.2, "optical_mass_in_electron_masses": 0.851, "optical_mass_by_axis": {"across c": 0.811, "along c": 0.945}, "unscreened_plasma_energy_eV": 0.723, "states_at_the_fermi_level_per_eV_cm3": 2.5e+21}, "rigid_bands'_change_with_spin_orbit_coupling": {"fermi_level's_depth_eV": -0.033, "optical_mass_percent": -13}}, "band_at_the_fermi_surface": {"slope_over_the_undoped_band's": 0.89, "at_each_pair_of_k_points": [0.89, 0.89, 0.89, 0.89], "with_only_the_seven_nearest_put_down_to_the_array": 0.81, "with_the_array's_own_slowing": 0.59, "weight_kept_percent": 67, "on_the_dopant_percent": 6.9, "mostly_in_its_shell": "p", "on_the_replaced_atom_when_undoped_percent": 0.3}, "notes": ["The mass with the dopant is rough, and may change much with the cell, since the band keeps only 67% of its weight at the sampled k-points."]}, "TASK, a meta-GGA made for band gaps": {"k_mesh": "3×3×3, through Γ", "spin": "It was started with a moment, and lost it.", "outcome": "Each dopant gives 1 free hole to the host's valence band, or 3.2×10²⁰ cm⁻³.", "undoped_gap_eV": 1.395, "gap_change_eV": -0.057, "conduction_edge": {"shift_eV": 0.016, "weight_kept_percent": 99, "on_the_dopant_percent": 0.1}, "valence_edge": {"shift_eV": 0.072, "weight_kept_percent": 92, "on_the_dopant_percent": 3.4}, "next_valleys": [{"band": "conduction", "at": "0.25 of the way from K to H", "from_the_edge_when_undoped_eV": 0.186, "change_eV": -0.005}, {"band": "valence", "at": "K", "from_the_edge_when_undoped_eV": 0.222, "change_eV": 0.029}], "free_holes": {"with_the_dopant": {"fermi_level_below_the_valence_edge_eV": 0.163, "fermi_level_below_the_conduction_edge_eV": 1.502, "optical_mass_in_electron_masses": 0.906, "unscreened_plasma_energy_eV": 0.701}, "undoped_in_a_uniform_background": {"gap_change_eV": 0.002, "fermi_level_below_the_valence_edge_eV": 0.21, "optical_mass_in_electron_masses": 0.816, "unscreened_plasma_energy_eV": 0.738}, "undoped_with_rigid_bands": {"fermi_level_below_the_valence_edge_eV": 0.21, "optical_mass_in_electron_masses": 0.815, "optical_mass_by_axis": {"across c": 0.777, "along c": 0.902}, "unscreened_plasma_energy_eV": 0.739, "states_at_the_fermi_level_per_eV_cm3": 2.4e+21}}, "band_at_the_fermi_surface": {"slope_over_the_undoped_band's": 0.9, "at_each_pair_of_k_points": [0.9, 0.9, 0.9, 0.9], "with_only_the_seven_nearest_put_down_to_the_array": 0.81, "with_the_array's_own_slowing": 0.57, "weight_kept_percent": 65, "on_the_dopant_percent": 7.2, "mostly_in_its_shell": "p", "on_the_replaced_atom_when_undoped_percent": 0.3}, "notes": ["The mass with the dopant is rough, and may change much with the cell, since the band keeps only 65% of its weight at the sampled k-points."]}, "LAK, a meta-GGA made for gaps and bonding": {"k_mesh": "3×3×3, through Γ", "spin": "It was started with a moment, and lost it.", "outcome": "Each dopant gives 1 free hole to the host's valence band, or 3.2×10²⁰ cm⁻³.", "undoped_gap_eV": 1.201, "gap_change_eV": -0.05, "conduction_edge": {"shift_eV": 0.017, "weight_kept_percent": 99, "on_the_dopant_percent": 0.1}, "valence_edge": {"shift_eV": 0.067, "weight_kept_percent": 93, "on_the_dopant_percent": 2.9}, "next_valleys": [{"band": "conduction", "at": "0.25 of the way from K to H", "from_the_edge_when_undoped_eV": 0.26, "change_eV": -0.005}, {"band": "valence", "at": "K", "from_the_edge_when_undoped_eV": 0.223, "change_eV": 0.029}], "free_holes": {"with_the_dopant": {"fermi_level_below_the_valence_edge_eV": 0.167, "fermi_level_below_the_conduction_edge_eV": 1.318, "optical_mass_in_electron_masses": 0.912, "unscreened_plasma_energy_eV": 0.698}, "undoped_in_a_uniform_background": {"gap_change_eV": 0.001, "fermi_level_below_the_valence_edge_eV": 0.207, "optical_mass_in_electron_masses": 0.827, "unscreened_plasma_energy_eV": 0.733}, "undoped_with_rigid_bands": {"fermi_level_below_the_valence_edge_eV": 0.207, "optical_mass_in_electron_masses": 0.827, "optical_mass_by_axis": {"across c": 0.801, "along c": 0.882}, "unscreened_plasma_energy_eV": 0.734, "states_at_the_fermi_level_per_eV_cm3": 2.4e+21}}, "band_at_the_fermi_surface": {"slope_over_the_undoped_band's": 0.91, "at_each_pair_of_k_points": [0.91, 0.91, 0.91, 0.91], "with_only_the_seven_nearest_put_down_to_the_array": 0.83, "with_the_array's_own_slowing": 0.62, "weight_kept_percent": 69, "on_the_dopant_percent": 6.3, "mostly_in_its_shell": "p", "on_the_replaced_atom_when_undoped_percent": 0.3}, "notes": ["The mass with the dopant is rough, and may change much with the cell, since the band keeps only 68% of its weight at the sampled k-points."]}, "no_result": {"HSE06": "It wasn't run in this cell."}, "agreement": "The methods agree on the number of free carriers. At the undoped lattice the gap narrows in r²SCAN, TASK and LAK. Against the rigid bands', the optical mass rises in r²SCAN, TASK and LAK."}, "run_times": ["PBEsol relaxation of a doped cell in VASP, 6 runs (72 atoms): 379 to 1,334 s each on 8 vCPUs (AMD EPYC, Intel Xeon).", "r²SCAN+rVV10 relaxation of a doped cell in VASP, 4 runs (72 to 150 atoms): 1,770 to 3,786 s each on 32 vCPUs (AMD EPYC, Intel Xeon).", "r²SCAN bands of the doped cell in VASP, 2 runs (150 atoms): 3,696 to 5,284 s each on 32 vCPUs (AMD EPYC, Intel Xeon).", "r²SCAN bands of the undoped cell in VASP (150 atoms): 2,449 s on 32 vCPUs (Intel Xeon).", "r²SCAN bands of the undoped cell with carriers in a uniform background in VASP (150 atoms): 2,954 s on 32 vCPUs (AMD EPYC).", "TASK bands of the doped cell in VASP (150 atoms): 8,667 s on 32 vCPUs (AMD EPYC).", "TASK bands of the undoped cell in VASP (150 atoms): 2,541 s on 32 vCPUs (AMD EPYC).", "TASK bands of the undoped cell with carriers in a uniform background in VASP (150 atoms): 3,288 s on 32 vCPUs (Intel Xeon).", "LAK bands of the doped cell in VASP (150 atoms): 11,626 s on 32 vCPUs (Intel Xeon).", "LAK bands of the undoped cell in VASP (150 atoms): 2,199 s on 32 vCPUs (Intel Xeon).", "LAK bands of the undoped cell with carriers in a uniform background in VASP (150 atoms): 2,457 s on 32 vCPUs (AMD EPYC).", "r²SCAN+rVV10 stress of the doped cell in VASP (150 atoms): 9,477 s on 32 vCPUs (AMD EPYC).", "r²SCAN+rVV10 stress of the undoped cell in VASP (150 atoms): 2,980 s on 32 vCPUs (AMD EPYC)."]}